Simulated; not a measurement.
{"formula": "CrMo2S4", "space_group": "C2/c", "property": "altermagnetism and spin splitting", "method": {"name": "r²SCAN", "program": "dft", "known_error": "Its classing of a given order agreed with a second analysis for all 137 antiferromagnets in our tests, so it is as sure as the calculated order and structure."}, "notes": ["The remaining notes are on the crystal's structure and ground state.", "A measured crystal that otherwise matches it is reported with a distortion to a lower symmetry, which the calculated one lacks.", "r²SCAN can give a metal moments that are too large, or that the real one lacks, and can choose the wrong order."], "caution": "The crystal's structure or ground state is in some doubt; see the notes after the results.", "structure": {"cell": {"a": 11.921, "b": 6.555, "c": 13.018, "beta": 113.76}, "sites": [["Cr", "4e", 0, 0.1235, 0.25], ["Cr", "4e", 0, 0.6318, 0.25], ["Mo", "8f", 0.1532, 0.1491, 0.5064], ["Mo", "8f", 0.1604, 0.3983, 0.0077], ["S", "8f", 0.0039, 0.1302, 0.606], ["S", "8f", 0.0111, 0.3824, 0.1133], ["S", "8f", 0.2167, 0.1279, 0.3545], ["S", "8f", 0.2338, 0.3777, 0.8655]], "relaxed_in": "r²SCAN", "starting_structure": "a measured one from the Crystallography Open Database"}, "values": {"is_altermagnet": false, "largest_spin_moment_within_a_sphere_μB": 3.22}, "ground_state": {"method": "r²SCAN", "program": "dft", "energy_above_hull_meV_per_atom": 15, "magnetic_order": "antiferromagnetic"}, "notes_on_the_results": {"notes": ["In the calculated order, spins are opposed in all of the Cr1–Cr2 pairs at 3.22 Å and in none at 3.33 Å. An element's sites are numbered as they come in the structure. The real crystal's pattern can be another.", "It isn't an altermagnet, since a translation takes one spin's atoms to the other's, which makes the two spins' bands the same at every k-point. None of the orders that were searched is one.", "The remaining notes are on the crystal's structure and ground state.", "The crystal's relaxation began in space group Cc with 28 atoms in the primitive cell, and ended within 0.03 Å of the higher symmetry of space group C2/c.", "The ground state's bands, in r²SCAN, touch or overlap only slightly, and that functional can close a real gap."]}}